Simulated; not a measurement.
{"formula": "La2TeS2", "space_group": "P-3m1", "property": "surface energy and band edges", "of": {"face": "(0 0 0 1)", "termination": "S, with La at 0.76 Å beneath it as cut"}, "method": {"name": "r²SCAN+rVV10 on a slab, with HSE06 for the band edges that are marked so", "program": "dft", "known_error": "In our tests on ten faces, ionisation energies were on average 0.4 eV off in HSE06 and 0.8 in r²SCAN, and up to 1.1 and 1.7 too low (MgO), and seven faces' affinities 0.3 and 0.4 eV off on average, and up to 0.9 and 1.2; the surface energy is untested."}, "notes": ["The cut breaks 10.4 La–S (2.89 Å) bonds per nm², for the two new faces together.", "The slab is bare and stoichiometric. A learned potential (PET-OMat) chose its cut and starting positions, from which r²SCAN+rVV10 relaxed it, with its middle held. A reconstruction may have been missed.", "The values leave out spin–orbit coupling.", "The remaining notes are on the crystal's structure and ground state.", "The gap in r²SCAN+rVV10 is typically 20 to 30% too narrow, by our tests."], "structure": {"cell": {"a": 4.72, "c": 7.802}, "sites": [["La", "2d", "1/3", "2/3", 0.2658], ["Te", "1a", 0, 0, 0], ["S", "2d", "1/3", "2/3", 0.6365]], "relaxed_in": "r²SCAN+rVV10", "starting_structure": "a guess, made by putting other elements into another crystal's structure, and relaxing or resizing it with learned potentials", "slab": {"atoms": 15, "thickness_A": 23.4, "surface_cell": {"a": 4.72, "b": 4.72, "gamma": 120.0}}}, "values": {"surface_energy_J_per_m2": 0.61, "ionisation_energy_eV": 5.87, "electron_affinity_eV": 3.75, "ionisation_energy_hse06_eV": 6.09, "electron_affinity_hse06_eV": 3.49, "gap_at_face_eV": 2.12, "tensile_surface_stress_averaged_over_directions_N_per_m": 2.4, "outer_atoms_move_out_from_slab_middle_A": {"S": 0.1}}, "ground_state": {"method": "r²SCAN+rVV10", "program": "dft", "energy_above_hull_meV_per_atom": 0, "magnetic_order": "none"}, "run_times": {"this_property": ["The learned potential PET-OMat, first guess at the structure, which DFT may not use (5 atoms): 8 s on 4 vCPUs (Intel Xeon).", "The learned potential PET-OMat, screening and relaxations of candidate slabs, 3 runs (at most 128 atoms): from 28 s (1 face) to 1.9 min (12 faces) on 16 vCPUs, summing to 3.0 min.", "r²SCAN+rVV10 relaxation in a fixed cell, 5 runs (cell with vacuum): from 7 s (15 atoms, 16 k-points, 2 steps) to 42 s (60 atoms, 6 k-points, 4 steps) on 16 vCPUs, summing to 2.0 min.", "r²SCAN+rVV10 relaxation in a fixed cell (10 atoms, 16 k-points, cell with vacuum, 4 steps): 15 s on 4 vCPUs (Intel Xeon).", "r²SCAN+rVV10 single point, 5 runs (cell with vacuum): from 13 s (20 atoms, 15 k-points) to 18 s (40 atoms, 4 k-points) on 16 vCPUs (AMD EPYC), summing to 77 s.", "r²SCAN+rVV10 single point, 7 runs: from 8 s (10 atoms, 9 k-points, cell with vacuum) to 26 s (20 atoms, 9 k-points, cell with vacuum) on 4 vCPUs (Intel Xeon), summing to 96 s.", "r²SCAN+rVV10 single point with band energies, 3 runs (cell with vacuum): from 9 s (15 atoms, 25 k-points, bands at 12 k-points) to 58 s (60 atoms, 9 k-points, bands at 14 k-points) on 16 vCPUs (AMD EPYC), summing to 1.7 min.", "r²SCAN+rVV10 single point with band energies (5 atoms, 75 k-points, bands at 1 k-point): 7 s on 4 vCPUs (Intel Xeon).", "HSE06 single point with band energies (5 atoms, 75 k-points, bands at 2 k-points): 11 s on 16 vCPUs (AMD EPYC).", "HSE06 single point, 3 runs (cell with vacuum): from 9 s (10 atoms, 9 k-points) to 1.7 min (40 atoms, 4 k-points) on 16 vCPUs, summing to 2.7 min.", "Together these used 3.0 vCPU-hours.", "These runs were for 3 cuts of its faces together."]}}